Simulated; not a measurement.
{"formula": "Cs6Br2ClF3", "space_group": "C2/m", "property": "relaxed structure and formation energy", "method": {"name": "r²SCAN+rVV10", "program": "dft"}, "notes": ["A learned potential took the relaxation's first steps, and DFT finished it. No distortion of lower symmetry was looked for, except any that an order of spins or orbitals brings, so the crystal may be unstable against one.", "The hull is built from a list of measured and predicted phases of these elements, in the same method. Most of those were relaxed by a learned potential and then loosely by DFT, which in a few left the potential's cell as it was.", "A label such as Cs1 counts that element's sites, in the structure's order.", "The formation energy is relative to bcc Cs, solid Br₂, Cl₂ molecules and F₂ molecules.", "Our list of phases has no other structure of this formula, so none was compared.", "The gap of a halide in r²SCAN+rVV10 is typically 25 to 35% too narrow, by our tests."], "structure": {"cell": {"a": 20.236, "b": 4.523, "c": 9.334, "beta": 105.75}, "sites": [["Cs", "4i", 0.1539, 0, 0.6133], ["Cs", "4i", 0.1756, 0, 0.0527], ["Cs", "4i", 0.489, 0, 0.2695], ["Br", "4i", 0.3327, 0, 0.6657], ["Cl", "2a", 0, 0, 0], ["F", "2c", 0, 0, 0.5], ["F", "4i", 0.3334, 0, 0.1646]], "relaxed_in": "r²SCAN+rVV10", "before_relaxation": {"source": "a calculated one from the Alexandria database", "space_group": "C2/m", "cell": {"a": 20.774, "b": 4.646, "c": 9.583, "beta": 105.08}, "sites": [["Cs", "4i", 0.1548, 0, 0.6108], ["Cs", "4i", 0.1737, 0, 0.0555], ["Cs", "4i", 0.4914, 0, 0.2664], ["Br", "4i", 0.3321, 0, 0.665], ["Cl", "2a", 0, 0, 0], ["F", "2c", 0, 0, 0.5], ["F", "4i", 0.3349, 0, 0.1637]]}}, "values": {"formation_energy_eV_per_atom": -2.48, "energy_above_hull_meV_per_atom": 56, "cohesive_energy_eV_per_atom": 3.45, "band_gap_eV": 5.04, "gap_is_direct": true, "least_direct_gap_eV": 5.04, "density_g_per_cm3": 4.24, "volume_Å3_per_atom": 34.27, "magnetic_order": "none", "dimensions_of_bonding": 3, "is_polar": false, "nearest_neighbours_Å": {"Cs–F": 3.0, "Cs–Cl": 3.43, "Cs–Br": 3.49}, "neighbours": {"Cs1": "3 F (1 at 3.00 and 2 at 3.03 Å) and 3 Br at 3.52 Å [CsF₃Br₃ octahedron, angles 80 to 97°]", "Cs2": "3 F (2 at 3.01 and 1 at 3.08 Å), 1 Cl at 3.45 Å and 2 Br at 3.51 Å [CsF₃ClBr₂ octahedron, angles 80 to 97°]", "Cs3": "3 F (1 at 3.03 and 2 at 3.09 Å), 2 Cl at 3.43 Å and 1 Br at 3.49 Å [CsF₃Cl₂Br octahedron, angles 82 to 96°]", "Br": "6 Cs (1 at 3.49, 2 at 3.51 and 3 at 3.52 Å)", "Cl": "6 Cs (4 at 3.43 and 2 at 3.45 Å)", "F1": "6 Cs (2 at 3.00 and 4 at 3.09 Å)", "F2": "6 Cs (2 at 3.01, 3 at 3.03 and 1 at 3.08 Å)"}, "lowest_mixture_of_other_formulas": [{"formula": "CsF", "space_group": "Fm-3m", "share_of_atoms": 0.5, "formation_energy_eV_per_atom": -2.919, "structure_is_from": "the Materials Project"}, {"formula": "CsBr", "space_group": "Pm-3m", "share_of_atoms": 0.333, "formation_energy_eV_per_atom": -2.06, "structure_is_from": "the Materials Project"}, {"formula": "CsCl", "space_group": "Pm-3m", "share_of_atoms": 0.167, "formation_energy_eV_per_atom": -2.341, "structure_is_from": "the Materials Project"}], "energy_above_that_mixture_meV_per_atom": 56}, "notes_on_the_results": {"notes": ["No moments survive from a start with parallel spins.", "The band gap is direct, at Γ."], "on_the_method": {"known_error": "On compounds with a large volume per atom in our tests, it missed measured formation enthalpies by 0.06 eV per atom and volumes by 1.7% on average. Its competing phases and elements may have used any of our builds. Put on one zero, their energies agreed within 0.13 meV per atom in nine of ten, but about one magnetic run in fifty ended in another state."}}, "run_times": {"relaxation_and_ground_state": ["The learned potential PET-MAD, first guess at the structure, which DFT may not use (12 atoms): 11 s on 4 vCPUs (AMD EPYC).", "r²SCAN+rVV10 single point (12 atoms, 24 k-points, spin-polarised): 20 s on 4 vCPUs (Intel Xeon).", "r²SCAN+rVV10 single point (12 atoms, 96 k-points): 11 s on 16 vCPUs (Intel Xeon).", "r²SCAN+rVV10 relaxation (12 atoms, 24 k-points, 5 steps): 15 s on 16 vCPUs (Intel Xeon).", "r²SCAN+rVV10 single point with band energies (12 atoms, 24 k-points, bands at 74 k-points): 16 s on 16 vCPUs (Intel Xeon).", "r²SCAN+rVV10 single point with band energies (12 atoms, 24 k-points, bands at 5 k-points): 11 s on 4 vCPUs (Intel Xeon).", "Together these used 14 vCPU-minutes."]}}